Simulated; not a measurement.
{"formula": "ZrSi2O6", "space_group": "C2/c", "property": "lattice thermal conductivity", "of": {"temperature_K": 300}, "method": {"name": "the phonons' Boltzmann equation with three-phonon, four-phonon and isotope scattering, and wave-like tunnelling between branches, on forces from r²SCAN", "program": "The DFT code, phono3py 4.13 and FourPhonon 1.3, with our own scripts for the force constants", "known_error": "In our test of r²SCAN near 300 K on 44 crystals that are bonded in three dimensions, it lay typically 13% above single crystals' measured values and 50% above polycrystals', and one in ten was off by a factor of 2."}, "notes": ["The crystal is taken as perfectly ordered, and any mixing of its elements on one kind of site, as in a solid solution, would usually lower the conductivity, and greatly if their masses differ widely.", "The conductivity is a mean over directions, for the perfect lattice as it is at 0 K, whether or not that survives to this temperature.", "The force constants were fitted to the forces in 78 randomly displaced supercells, with Born charges found by perturbation theory with r²SCAN.", "The strongest bonds set the cubic forces' share, which says little of a loosely held atom.", "The carriers' medians are weighted by the heat that each mode carries, and that of the free path needn't be the product of the other two. These medians follow whichever modes still carry the heat, so more scattering can raise them.", "Branches are counted from the lowest at each wavevector.", "The phonons' mesh has 350 wavevectors, and a listed mode's share of the heat is that of all its equivalent wavevectors together. The modes nearest Γ also stand for the longer waves that the mesh misses, so their shares, and those of the lowest frequencies, depend on the mesh.", "Tunnelling between branches is in the conductivity, and is left out of the shares of the heat and of the medians.", "The grains' walls are taken to scatter every phonon. The values by axis within one grain have the bulk crystal's tunnelling.", "An element's sites are numbered in the order in which the structure lists them.", "Wavevectors q are in the reciprocal axes of the conventional cell.", "The remaining notes are on the crystal's structure and ground state.", "The gap in r²SCAN is typically 20 to 30% too narrow, by our tests."], "structure": {"cell": {"a": 9.901, "b": 9.202, "c": 5.373, "beta": 109.2}, "sites": [["Zr", "4e", 0, 0.1175, 0.25], ["Si", "8f", 0.2011, 0.4208, 0.2432], ["O", "8f", 0.1228, 0.0643, 0.6418], ["O", "8f", 0.1447, 0.2553, 0.2124], ["O", "8f", 0.1442, 0.4998, 0.9595]], "relaxed_in": "r²SCAN", "starting_structure": "a calculated one from the Alexandria database"}, "values": {"conductivity_W_per_m_K": 9.4, "conductivity_by_axis_W_per_m_K": {"a": 8.3, "b": 8.2, "c": 12}, "principal_conductivities_W_per_m_K": [7.7, 8.2, 12], "isotopically_pure_conductivity_W_per_m_K": 9.4, "conductivity_in_100_nm_grains_W_per_m_K": 6.1, "conductivity_by_axis_within_one_100_nm_grain_W_per_m_K": {"a": 4.9, "b": 4.9, "c": 9.0}, "frequency_below_which_heat_is_carried_in_100_nm_grains_cm-1": {"50%": 102, "90%": 351}, "percent_of_heat_by_the_lowest_three_branches_in_100_nm_grains": 53, "lattice_thermal_diffusivity_mm2_per_s": 4.5, "isochoric_heat_capacity_MJ_per_m3_K": 2.08, "heat_carriers": {"median_free_path_nm": 41, "median_speed_km_per_s": 3.4, "median_lifetime_ps": 11, "percent_of_heat_capacity_that_carries_half_the_heat": 1.2}, "frequency_below_which_heat_is_carried_cm-1": {"50%": 74, "90%": 269}, "percent_of_heat_by_frequency_cm-1": {"0 to 50": 28, "50 to 100": 37, "100 to 150": 11, "150 to 200": 6, "200 to 250": 6, "250 to 300": 3, "300 to 350": 2, "350 to 400": 1, "400 to 450": 1, "over 450": 4}, "percent_of_heat_by_branch": {"1": 26, "2": 24, "3": 18, "4": 3, "5": 2, "6": 3, "7 to 54": 24}, "modes_that_carry_the_most_heat": [{"branch": 3, "at": "q = (1/5, 0, 0)", "equivalent_wavevectors": 2, "frequency_cm-1": 48, "speed_km_per_s": 6.5, "lifetime_ps": 52, "percent_of_heat": 3.9}, {"branch": 1, "at": "q = (1/5, 0, 0)", "equivalent_wavevectors": 2, "frequency_cm-1": 26, "speed_km_per_s": 3.8, "lifetime_ps": 110, "percent_of_heat": 2.9}, {"branch": 3, "at": "q = (0, 1/5, 0)", "equivalent_wavevectors": 2, "frequency_cm-1": 51, "speed_km_per_s": 6.8, "lifetime_ps": 32, "percent_of_heat": 2.8}, {"branch": 1, "at": "q = (0, 0, 1/7)", "equivalent_wavevectors": 2, "frequency_cm-1": 33, "speed_km_per_s": 3.5, "lifetime_ps": 81, "percent_of_heat": 2.4}, {"branch": 1, "at": "q = (0, 1/5, 0)", "equivalent_wavevectors": 2, "frequency_cm-1": 24, "speed_km_per_s": 3.0, "lifetime_ps": 140, "percent_of_heat": 2.4}, {"branch": 2, "at": "q = (1/5, 1/5, 0)", "equivalent_wavevectors": 4, "frequency_cm-1": 36, "speed_km_per_s": 3.5, "lifetime_ps": 52, "percent_of_heat": 2.1}, {"branch": 2, "at": "q = (0, 1/5, 1/7)", "equivalent_wavevectors": 4, "frequency_cm-1": 50, "speed_km_per_s": 4.4, "lifetime_ps": 26, "percent_of_heat": 1.9}, {"branch": 1, "at": "q = (1/5, 1/5, 0)", "equivalent_wavevectors": 4, "frequency_cm-1": 35, "speed_km_per_s": 3.4, "lifetime_ps": 47, "percent_of_heat": 1.9}], "heat_capacity_weighted_anharmonic_linewidth_percent_of_frequency": 1.2, "cubic_forces_at_classical_thermal_displacements_percent_of_harmonic": 12, "four_phonon_percent_of_heat_carrying_phonons_scattering": 13, "tunnelling_percent_of_conductivity": 4}, "ground_state": {"method": "r²SCAN", "program": "dft", "energy_above_hull_meV_per_atom": 58, "magnetic_order": "none"}, "notes_on_the_results": {"notes": ["The direction of the lowest principal value lies 3° from the normal to b and c.", "The conductivity would be 17% higher without four-phonon scattering, and 1% lower in the relaxation-time approximation.", "Our own correction for the longest sound waves, which phono3py's mesh samples poorly, gives 14% of the conductivity.", "Tunnelling isn't calculated again for the mean values without four-phonon scattering, with one isotope of each element and in grains, but is held at 0.34 W/(m K).", "By the fitted force constants, the lowest optical mode at Γ is 96 cm⁻¹, with 55% of its kinetic energy on O (31% on O2 and 23% on O3), 35% on Si and 10% on Zr; and the lowest mode of the waves that double the cell, at q = (1/2, 1/2, 1/2), is 52 cm⁻¹, with 45% of its kinetic energy on Zr, 41% on O (22% on O2 and 12% on O3) and 14% on Si.", "A separate calculation of its harmonic spectrum, by frozen waves, found no imaginary mode at its own wavevectors."]}, "run_times": {"this_property": ["Drawing of randomly displaced supercells: 2 s on 4 vCPUs (AMD EPYC).", "r²SCAN single point, 82 runs: from 9 s (72 atoms, 4 k-points) to 2.1 min (90 atoms, 6 k-points) on 4 vCPUs, summing to 38 min.", "r²SCAN DFPT permittivity and Born charges with their ground state (18 atoms, 45 k-points, further k-points of its own for the field's response): 13 s on 4 vCPUs (AMD EPYC 9R45).", "phono3py and FourPhonon, phonon Boltzmann transport with three-phonon scattering and randomly sampled four-phonon processes, after a fit of force constants to given forces (18 atoms, 350 three-phonon q-points): 5.7 min on 16 vCPUs (Intel Xeon).", "Together these used 4.1 vCPU-hours."]}}